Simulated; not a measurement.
{"formula": "XeF4", "space_group": "P2_1/c", "property": "electric field gradients and quadrupole couplings", "method": {"name": "r²SCAN+rVV10", "program": "dft", "known_error": "In our tests on 74 crystals, 83 quadrupole couplings of various elements lay typically 10% from the measured ones, and within 25% four times in five, though small ones can be far off."}, "notes": ["The gradients are for atoms at rest. Vzz is the tensor's principal value of largest size. A coupling is the size of eQVzz/h, for the isotope's tabulated quadrupole moment Q (Stone, IAEA, INDC(NDS)-0833, 2021). A site's number counts its element's sites in the structure's order.", "Spin–orbit coupling is left out, which can move the gradients at and beside Xe. In our tests it moved some heavy elements' by next to nothing, and Bi's in Bi₂Se₃ by over half.", "The remaining notes are on the crystal's structure and ground state.", "In a crystal of molecules, the gap in r²SCAN+rVV10 was typically 35 to 45% narrower than by G₀W₀ in our tests.", "With spin–orbit coupling a gap in r²SCAN+rVV10 is usually too narrow, so it needn't be nearer the real one than the gap without."], "structure": {"cell": {"a": 4.736, "b": 5.717, "c": 6.767, "beta": 121.34}, "sites": [["Xe", "2a", 0, 0, 0], ["F", "4e", 0.0575, 0.0217, 0.3087], ["F", "4e", 0.4246, 0.6646, 0.6361]], "relaxed_in": "r²SCAN+rVV10", "starting_structure": "a calculated one from the Materials Project"}, "values": {"sites": {"Xe": {"Vzz_1e21_V_per_m2": -255, "asymmetry": 0.0, "Vzz_axis": "at 90° to its shortest bond (to F)", "isotope": "131Xe", "quadrupole_coupling_size_MHz": 704, "highest_NQR_line_MHz": 352}, "F1": {"Vzz_1e21_V_per_m2": 21.0, "asymmetry": 0.23}, "F2": {"Vzz_1e21_V_per_m2": 21.4, "asymmetry": 0.28}}}, "ground_state": {"method": "r²SCAN+rVV10", "program": "dft", "energy_above_hull_meV_per_atom": 0, "magnetic_order": "none"}, "notes_on_the_results": {"notes": ["Among the atoms of Xe, Vzz lies along 2 different directions.", "By Löwdin's projections, Xe's p orbital along the axis of Vzz holds 1.98 electrons, and the two across it 0.85 each on average. These counts move charge from anions to cations, so they compare only between sites with like neighbours, and to about 0.03 electron. In our tests such counts followed large changes of a gradient, but not always those of about 10%."]}, "run_times": {"this_property": ["r²SCAN+rVV10 single point with electric field gradients (10 atoms, 240 k-points): 15 s on 4 vCPUs (AMD EPYC).", "r²SCAN+rVV10 single point (10 atoms, 240 k-points): 18 s on 4 vCPUs (AMD EPYC).", "Together these used 2.2 vCPU-minutes."]}}